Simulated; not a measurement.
{"series": "Responses to fields and strains: ZrO2 with n Si on cation sites, in a cell of 32 formula units, with the dopants filling adjacent cation planes in turn, normal to the polar phase's c axis, stress-free", "what_changes": "the number n", "about": "These values are gathered from the members' own records, and the series may have further members that aren't given here. A pair of members is compared in the methods that have both. The methods disagree on it if two put it in opposite orders, each by more than any stated margin, and it's otherwise too close to tell if one is within that margin. Signs are counted likewise. A percentage is null where the mean size is within the margin. Agreement between methods doesn't show that they're right.", "quantities": [{"quantity": "the polar phase's mean static permittivity", "methods_and_checks": ["DFT, for one domain at 0 K, from structures that the learned potential PET-MAD proposed. Each functional has its own relaxations. Against measurements, the static permittivity of stress-free cells in r²SCAN+rVV10 had errors of −31 to +145% (8 values) in HfO2 and its alloys and −11 to +27% (6 values) in ZrO2 and its alloys."], "members": [{"member": "n = 0 (Zr32O64)", "r²SCAN+rVV10": 25.0, "r²SCAN": 25.8, "PBEsol": 26.4, "LDA": 24.5, "HSE06": 24.8}, {"member": "n = 2 (Zr30Si2O64)", "r²SCAN+rVV10": 26.8, "r²SCAN": 27.5, "PBEsol": 28.0, "HSE06": 26.2}, {"member": "n = 4 (Zr28Si4O64)", "note": "No value in r²SCAN+rVV10. It relaxed to a structure nearer to the tetragonal phase."}], "agreement": {"margin": 0.3, "all methods": {"on_each_member's_sign": {"agree": 2, "disagree": 0}, "on_each_pair's_order": {"agree": 1, "disagree": 0}}, "r²SCAN against r²SCAN+rVV10": {"on_each_member's_sign": {"agree": 2, "disagree": 0}, "on_each_pair's_order": {"agree": 1, "disagree": 0}, "mean_difference": 0.75, "mean_absolute_difference_as_percent_of_the_mean_size": 2.9, "mean_absolute_difference_in_changes_between_members_as_percent_of_their_mean_size": 5.6}, "PBEsol against r²SCAN+rVV10": {"on_each_member's_sign": {"agree": 2, "disagree": 0}, "on_each_pair's_order": {"agree": 1, "disagree": 0}, "mean_difference": 1.3, "mean_absolute_difference_as_percent_of_the_mean_size": 5.0, "mean_absolute_difference_in_changes_between_members_as_percent_of_their_mean_size": 11.1}, "HSE06 against r²SCAN+rVV10": {"on_each_member's_sign": {"agree": 2, "disagree": 0}, "on_each_pair's_order": {"agree": 1, "disagree": 0}, "mean_difference": -0.4, "mean_absolute_difference_as_percent_of_the_mean_size": 1.5, "mean_absolute_difference_in_changes_between_members_as_percent_of_their_mean_size": 22.2}}}, {"quantity": "the polar phase's e33, in C/m²", "methods_and_checks": ["DFT, for one domain at 0 K, from structures that the learned potential PET-MAD proposed. Each functional has its own relaxations. Signs are for an axis along the polarisation, as counted from the fluorite structure. This quantity wasn't checked against measurements in HfO2 or ZrO2."], "members": [{"member": "n = 0 (Zr32O64)", "r²SCAN+rVV10": -1.66, "r²SCAN": -1.48, "PBEsol": -1.56, "LDA": -1.78, "HSE06": -1.41}, {"member": "n = 2 (Zr30Si2O64)", "r²SCAN+rVV10": -1.56, "r²SCAN": -1.48, "PBEsol": -1.22, "HSE06": -1.47}, {"member": "n = 4 (Zr28Si4O64)", "note": "No value in r²SCAN+rVV10. It relaxed to a structure nearer to the tetragonal phase."}], "agreement": {"margin": 0.015, "all methods": {"on_each_member's_sign": {"agree": 2, "disagree": 0}, "on_each_pair's_order": {"agree": 0, "disagree": 1}}, "r²SCAN against r²SCAN+rVV10": {"on_each_member's_sign": {"agree": 2, "disagree": 0}, "on_each_pair's_order": {"agree": 0, "disagree": 0, "too_close_to_tell": 1}, "mean_difference": 0.13, "mean_absolute_difference_as_percent_of_the_mean_size": 8.1, "mean_absolute_difference_in_changes_between_members_as_percent_of_their_mean_size": 100.0}, "PBEsol against r²SCAN+rVV10": {"on_each_member's_sign": {"agree": 2, "disagree": 0}, "on_each_pair's_order": {"agree": 1, "disagree": 0}, "mean_difference": 0.22, "mean_absolute_difference_as_percent_of_the_mean_size": 13.7, "mean_absolute_difference_in_changes_between_members_as_percent_of_their_mean_size": 240.0}, "HSE06 against r²SCAN+rVV10": {"on_each_member's_sign": {"agree": 2, "disagree": 0}, "on_each_pair's_order": {"agree": 0, "disagree": 1}, "mean_difference": 0.17, "mean_absolute_difference_as_percent_of_the_mean_size": 10.6, "mean_absolute_difference_in_changes_between_members_as_percent_of_their_mean_size": 160.0}}}, {"quantity": "the polar phase's d33 with its plane clamped, in pm/V", "methods_and_checks": ["DFT, for one domain at 0 K, from structures that the learned potential PET-MAD proposed. Each functional has its own relaxations. Signs are for an axis along the polarisation, as counted from the fluorite structure. This quantity wasn't checked against measurements in HfO2 or ZrO2."], "members": [{"member": "n = 0 (Zr32O64)", "r²SCAN+rVV10": -4.43, "r²SCAN": -3.9, "PBEsol": -4.29, "LDA": -4.76, "HSE06": -3.56}, {"member": "n = 2 (Zr30Si2O64)", "r²SCAN+rVV10": -4.59, "r²SCAN": -4.47, "PBEsol": -3.57, "HSE06": -4.37}, {"member": "n = 4 (Zr28Si4O64)", "note": "No value in r²SCAN+rVV10. It relaxed to a structure nearer to the tetragonal phase."}], "agreement": {"margin": 0.05, "all methods": {"on_each_member's_sign": {"agree": 2, "disagree": 0}, "on_each_pair's_order": {"agree": 0, "disagree": 1}}, "r²SCAN against r²SCAN+rVV10": {"on_each_member's_sign": {"agree": 2, "disagree": 0}, "on_each_pair's_order": {"agree": 1, "disagree": 0}, "mean_difference": 0.325, "mean_absolute_difference_as_percent_of_the_mean_size": 7.2, "mean_absolute_difference_in_changes_between_members_as_percent_of_their_mean_size": 256.2}, "PBEsol against r²SCAN+rVV10": {"on_each_member's_sign": {"agree": 2, "disagree": 0}, "on_each_pair's_order": {"agree": 0, "disagree": 1}, "mean_difference": 0.58, "mean_absolute_difference_as_percent_of_the_mean_size": 12.9, "mean_absolute_difference_in_changes_between_members_as_percent_of_their_mean_size": 550.0}, "HSE06 against r²SCAN+rVV10": {"on_each_member's_sign": {"agree": 2, "disagree": 0}, "on_each_pair's_order": {"agree": 1, "disagree": 0}, "mean_difference": 0.545, "mean_absolute_difference_as_percent_of_the_mean_size": 12.1, "mean_absolute_difference_in_changes_between_members_as_percent_of_their_mean_size": 406.2}}}, {"quantity": "the tetragonal phase's mean static permittivity", "methods_and_checks": ["DFT, for one domain at 0 K, from structures that the learned potential PET-MAD proposed. Each functional has its own relaxations. Against measurements, the static permittivity of stress-free cells in r²SCAN+rVV10 had errors of −31 to +145% (8 values) in HfO2 and its alloys and −11 to +27% (6 values) in ZrO2 and its alloys."], "members": [{"member": "n = 0 (Zr32O64)", "r²SCAN+rVV10": 48.7, "r²SCAN": 56.8, "PBEsol": 51.5, "LDA": 40.2, "HSE06": 52.3}, {"member": "n = 2 (Zr30Si2O64)", "note": "In HSE06 the tetragonal cell has distorted with the cell's own period, and only 67% of the Hf and Zr that could have eight bonds keep them. That can halve its permittivity. The other methods are in a less distorted form.", "r²SCAN+rVV10": 39.6, "r²SCAN": 44.1, "PBEsol": 39.9, "LDA": 33.1, "HSE06": 51.4}, {"member": "n = 4 (Zr28Si4O64)", "note": "In r²SCAN+rVV10, r²SCAN, PBEsol and HSE06 the tetragonal cell has distorted with the cell's own period, and only 50 to 64% of the Hf and Zr that could have eight bonds keep them. That can halve its permittivity. The other methods are in a less distorted form.", "r²SCAN+rVV10": 30.9, "r²SCAN": 30.7, "PBEsol": 33.4, "LDA": 30.0, "HSE06": 28.9}], "agreement": {"margin": 0.4, "all methods": {"on_each_member's_sign": {"agree": 3, "disagree": 0}, "on_each_pair's_order": {"agree": 3, "disagree": 0}}, "r²SCAN against r²SCAN+rVV10": {"on_each_member's_sign": {"agree": 3, "disagree": 0}, "on_each_pair's_order": {"agree": 3, "disagree": 0}, "mean_difference": 4.13, "mean_absolute_difference_as_percent_of_the_mean_size": 10.7, "mean_absolute_difference_in_changes_between_members_as_percent_of_their_mean_size": 46.6}, "PBEsol against r²SCAN+rVV10": {"on_each_member's_sign": {"agree": 3, "disagree": 0}, "on_each_pair's_order": {"agree": 3, "disagree": 0}, "mean_difference": 1.87, "mean_absolute_difference_as_percent_of_the_mean_size": 4.7, "mean_absolute_difference_in_changes_between_members_as_percent_of_their_mean_size": 14.0}, "LDA against r²SCAN+rVV10": {"on_each_member's_sign": {"agree": 3, "disagree": 0}, "on_each_pair's_order": {"agree": 3, "disagree": 0}, "mean_difference": -5.3, "mean_absolute_difference_as_percent_of_the_mean_size": 13.3, "mean_absolute_difference_in_changes_between_members_as_percent_of_their_mean_size": 42.7}, "HSE06 against r²SCAN+rVV10": {"on_each_member's_sign": {"agree": 3, "disagree": 0}, "on_each_pair's_order": {"agree": 3, "disagree": 0}, "mean_difference": 4.47, "mean_absolute_difference_as_percent_of_the_mean_size": 14.6, "mean_absolute_difference_in_changes_between_members_as_percent_of_their_mean_size": 77.5}}}, {"quantity": "the monoclinic phase's mean static permittivity", "methods_and_checks": ["DFT, for one domain at 0 K, from structures that the learned potential PET-MAD proposed. Each functional has its own relaxations. Against measurements, the static permittivity of stress-free cells in r²SCAN+rVV10 had errors of −31 to +145% (8 values) in HfO2 and its alloys and −11 to +27% (6 values) in ZrO2 and its alloys."], "members": [{"member": "n = 0 (Zr32O64)", "r²SCAN+rVV10": 19.8, "r²SCAN": 20.1, "PBEsol": 20.6, "LDA": 19.5, "HSE06": 19.2}, {"member": "n = 2 (Zr30Si2O64)", "note": "In r²SCAN+rVV10 and r²SCAN the monoclinic cell lies 26 to 28% of the way from the pure phase to the tetragonal phase, so its permittivity can be far from an undistorted one's.", "r²SCAN+rVV10": 18.9, "r²SCAN": 19.2, "PBEsol": 19.6, "LDA": 18.5, "HSE06": 18.6}, {"member": "n = 4 (Zr28Si4O64)", "note": "In every method the monoclinic cell lies 27 to 32% of the way from the pure phase to the tetragonal phase, so its permittivity can be far from an undistorted one's.", "r²SCAN+rVV10": 19.7, "r²SCAN": 19.9, "PBEsol": 20.3, "LDA": 19.7, "HSE06": 19.2}], "agreement": {"margin": 0.2, "all methods": {"on_each_member's_sign": {"agree": 3, "disagree": 0}, "on_each_pair's_order": {"agree": 2, "disagree": 0, "too_close_to_tell": 1}}, "r²SCAN against r²SCAN+rVV10": {"on_each_member's_sign": {"agree": 3, "disagree": 0}, "on_each_pair's_order": {"agree": 2, "disagree": 0, "too_close_to_tell": 1}, "mean_difference": 0.267, "mean_absolute_difference_as_percent_of_the_mean_size": 1.4, "mean_absolute_difference_in_changes_between_members_as_percent_of_their_mean_size": 11.1}, "PBEsol against r²SCAN+rVV10": {"on_each_member's_sign": {"agree": 3, "disagree": 0}, "on_each_pair's_order": {"agree": 2, "disagree": 0, "too_close_to_tell": 1}, "mean_difference": 0.7, "mean_absolute_difference_as_percent_of_the_mean_size": 3.6, "mean_absolute_difference_in_changes_between_members_as_percent_of_their_mean_size": 22.2}, "LDA against r²SCAN+rVV10": {"on_each_member's_sign": {"agree": 3, "disagree": 0}, "on_each_pair's_order": {"agree": 2, "disagree": 0, "too_close_to_tell": 1}, "mean_difference": -0.233, "mean_absolute_difference_as_percent_of_the_mean_size": 1.2, "mean_absolute_difference_in_changes_between_members_as_percent_of_their_mean_size": 44.4}, "HSE06 against r²SCAN+rVV10": {"on_each_member's_sign": {"agree": 3, "disagree": 0}, "on_each_pair's_order": {"agree": 2, "disagree": 0, "too_close_to_tell": 1}, "mean_difference": -0.467, "mean_absolute_difference_as_percent_of_the_mean_size": 2.4, "mean_absolute_difference_in_changes_between_members_as_percent_of_their_mean_size": 33.3}}}]}